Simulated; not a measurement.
{"formula": "FeScIrO6", "space_group": "P-31c", "property": "relaxed structure and formation energy", "method": {"name": "r²SCAN+U (U = 2.5 eV on Fe)", "program": "dft", "known_error": "On oxides and halides with a U in our tests, it missed measured formation enthalpies by 0.03 eV per atom and volumes by 1% on average. Its competing phases and elements may have used any of our builds. Put on one zero, their energies agreed within 0.13 meV per atom in nine of ten, but about one magnetic run in fifty ended in another state."}, "notes": ["A learned potential took the relaxation's first steps, and DFT finished it. No distortion of lower symmetry was looked for, except any that an order of spins or orbitals brings, so the crystal may be unstable against one.", "The values with spin–orbit coupling rest on a further run, with no atom moved and the spins started along c. All the others leave it out.", "The hull is built from a list of measured and predicted phases of these elements, in the same method. Most of those were relaxed by a learned potential and then loosely by DFT, which in a few left the potential's cell as it was.", "The energies of the metals with a U, and of O₂, F₂ and Cl₂, each have a shift that is fitted to measured formation enthalpies.", "Our list of phases has no other structure of this formula, so none was compared.", "The magnetic orders were compared without spin–orbit coupling, which is strong on Ir, and can change which is lowest.", "r²SCAN+U can choose the wrong magnetic order, or give one to a crystal that really has none."], "caution": "Some of these results are doubtful; see the notes after them.", "structure": {"cell": {"a": 5.09, "c": 8.705}, "sites": [["Fe", "2b", 0, 0, 0], ["Sc", "2c", "1/3", "2/3", 0.25], ["Ir", "2d", "2/3", "1/3", 0.25], ["O", "12i", 0.0224, 0.3476, 0.6263]], "relaxed_in": "r²SCAN+U (U = 2.5 eV on Fe)", "before_relaxation": {"source": "a calculated one from the Alexandria database", "space_group": "P-31c", "cell": {"a": 5.141, "c": 8.818}, "sites": [["Fe", "2b", 0, 0, 0], ["Sc", "2c", "1/3", "2/3", 0.25], ["Ir", "2d", "2/3", "1/3", 0.25], ["O", "12i", 0.0208, 0.347, 0.6262]]}}, "values": {"formation_energy_eV_per_atom": -1.831, "energy_above_hull_meV_per_atom": 99, "band_gap_eV": 0.11, "gap_is_direct": false, "least_direct_gap_eV": 0.73, "density_g_per_cm3": 6.61, "volume_Å3_per_atom": 10.85, "magnetic_order": "ferrimagnetic", "kind_of_order_is_decided_in_this_method": true, "net_moment_μB_per_formula_unit": 2.0, "formation_energy_with_spin_orbit_eV_per_atom": -1.84, "band_gap_with_spin_orbit_eV": 0.09, "dimensions_of_bonding": 3, "is_polar": false, "nearest_neighbours_Å": {"Ir–O": 1.93, "Fe–O": 2.04, "Sc–O": 2.08}, "neighbours": {"Fe": "6 O at 2.04 Å [FeO₆ octahedron, angles 86 to 94°]", "Sc": "6 O at 2.08 Å [ScO₆ octahedron, angles 82 to 96°]", "Ir": "6 O at 1.93 Å [IrO₆ octahedron]", "O": "1 Ir at 1.93 Å, 1 Fe at 2.04 Å and 1 Sc at 2.08 Å"}, "shortest_distances_of_other_pairs_Å": {"Sc–Ir": 2.94, "Fe–Sc": 3.66, "Fe–Ir": 3.66}, "lowest_mixture_of_other_formulas": [{"formula": "FeIr2O6", "space_group": "P4_2/mnm", "share_of_atoms": 0.417, "formation_energy_eV_per_atom": -1.194, "structure_is_from": "our own calculations"}, {"formula": "Sc6IrO12", "space_group": "R-3", "share_of_atoms": 0.352, "formation_energy_eV_per_atom": -3.286, "structure_is_from": "Alexandria"}, {"formula": "Fe2O3", "space_group": "R-3c", "share_of_atoms": 0.162, "formation_energy_eV_per_atom": -1.703, "structure_is_from": "the Materials Project"}, {"formula": "O2", "share_of_atoms": 0.069}], "energy_above_that_mixture_meV_per_atom": 99}, "notes_on_the_results": {"notes": ["Through its 6 O, Fe shares corners with 6 Sc and 6 Ir. Through its 6 O, Sc shares edges with 3 Ir, and corners with 6 Fe. Through its 6 O, Ir shares edges with 3 Sc, and corners with 6 Fe.", "The formation energy is relative to Fe's fitted energy, hcp Sc (ferromagnetic in r²SCAN, unlike the real metal; the moments lower that metal by about 40 meV per Sc atom), fcc Ir and O₂'s fitted energy.", "Occupations of the d shells' natural orbitals, out of 1 for each spin, with U = 2.5 eV on Fe: Fe, majority 0.99 × 3, 0.98 × 2 and minority 0.25 × 2, 0.11, 0.09 × 2.", "The electrons with a U may settle in several states, and this is the lowest that a search found in this cell.", "The band gap runs from the top of the valence bands at a point near k = (0.44, −0.22, 0.39) in the minority spin to the bottom of the conduction bands at M in the other. The least direct gap within one spin lies at M. Here k is in the reciprocal axes of the conventional cell.", "The crystal has moments on Ir, which has no U, and in our tests on such compounds so narrow a gap in r²SCAN+U was typically a seventh of HSE06's."]}, "run_times": {"relaxation_and_ground_state": ["The learned potential PET-OMat, first guess at the structure, which DFT may not use (18 atoms): 9 s on 4 vCPUs (AMD EPYC).", "r²SCAN+U single point, 6 runs (18 atoms): from 9 s (48 k-points, spin-polarised, light settings) to 27 s (144 k-points, spin-polarised, light settings) on 4 vCPUs (AMD EPYC), summing to 87 s.", "r²SCAN+U single point, 16 runs (spin-polarised): from 8 s (18 atoms, 196 k-points, light settings) to 51 s (36 atoms, 96 k-points, light settings) on 16 vCPUs (AMD EPYC), summing to 5.3 min.", "r²SCAN+U search for the lowest filling of the orbitals, 2 runs (18 atoms, 18 k-points, spin-polarised, light settings): 12 to 55 s each on 4 vCPUs (AMD EPYC).", "r²SCAN+U relaxation, 4 runs (spin-polarised): from 20 s (18 atoms, 144 k-points, 6 steps) to 41 s (36 atoms, 54 k-points, 6 steps) on 16 vCPUs (AMD EPYC), summing to 2.0 min.", "r²SCAN+U single point (18 atoms, 48 k-points, spin-polarised): 2.1 min on 4 vCPUs (AMD EPYC).", "r²SCAN+U single point with band energies, 2 runs (18 atoms, 320 k-points, spin-polarised): 14 s (bands at 18 k-points) and 19 s (bands at 73 k-points) on 16 vCPUs (AMD EPYC).", "r²SCAN+U single point with band energies (18 atoms, 75 k-points, bands at 15 k-points, spin-polarised): 16 s on 4 vCPUs (AMD EPYC).", "r²SCAN+U+SOC single point with band energies (18 atoms, 75 k-points, bands at 15 k-points): 61 s on 16 vCPUs (AMD EPYC).", "Together these used 2.7 vCPU-hours."]}}